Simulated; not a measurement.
{"formula": "SrZnGa", "space_group": "C2/m", "property": "orbital make-up of the electronic states", "method": {"name": "r²SCAN, with Löwdin's projections of the states", "program": "our DFT code", "known_error": "In our tests on 61 crystals, our DFT code and VASP agreed within 0.05 eV on a centre and 1 point on a share nine times in ten, but another choice of orbitals often changes a share by 10 to 60% of itself, and typically moves a centre by 0.1 eV, or by 0.3 for an early metal's d and 0.7 for a metal's p."}, "notes": ["Our DFT code projects the states on free atoms' orbitals, made orthogonal by Löwdin's method, and our own script averages over energy, so counts and shares are approximate.", "A shell's centre is the mean energy of the middle 80% of its filled states, over all its element's atoms, and its marks are the means around their 10% and 90% points. Its count includes its share of the bonds, so a formally empty shell has one too.", "In our tests against measurement (in arXiv:1505.05245 and arXiv:2007.11150), r²SCAN put the d states of Zn and Cd 1.6 to 3.2 eV too high.", "Energies are from the Fermi level, and states are counted down to −17 eV. A shell may have gaps between its marks, so its centre is a mean and needn't be a level. Weight in a distant band can pull a mark far out, and the centre too.", "Densities of states are of both spins, and are converged to about 5%, except beside narrow peaks and in dips. Those at the Fermi level are averaged over about 0.1 eV, so beside a steep edge they take in its tail.", "The rest of the states lies in shells that aren't named, such as most elements' outer s, or in no orbital, as between the atoms. Most metals' empty p shells aren't projected on, so their neighbours' counts and shares take in part of that weight.", "The empty d shell of Sr is projected on for the shares, and not for the counts.", "The d shell of Sr is wide enough to take in part of the neighbours' states, so its weight at the Fermi level can be too high."], "values": {"filled_shells": {"Zn 3d": {"electrons_per_atom": 10.0, "centre_eV": -7.23, "lower_mark_eV": -7.4, "upper_mark_eV": -7.0}, "Ga 4s": {"electrons_per_atom": 1.5, "centre_eV": -6.02, "lower_mark_eV": -8.0, "upper_mark_eV": -2.3}, "Ga 4p": {"electrons_per_atom": 3.1, "centre_eV": -1.87, "lower_mark_eV": -5.4, "upper_mark_eV": -0.3}}, "states_at_the_fermi_level_per_eV_per_atom": 0.48, "mean_states_per_eV_per_atom_in_ranges_from_the_fermi_level": {"−1.5 to 0 eV": 0.55, "−0.3 to 0 eV": 0.48, "0 to 0.3 eV": 0.44, "0 to 1.5 eV": 0.36}, "shares_at_the_fermi_level_percent": {"Ga 4p": 44, "Sr 4d": 39, "Ga 4s": 2, "Zn 3d": 1, "the rest": 15}, "states_at_the_fermi_level_per_eV_per_atom_of_its_element": {"Sr 4d": 0.56, "Zn 3d": 0.009, "Ga 4s": 0.028, "Ga 4p": 0.63}}, "structure": {"cell": {"a": 10.944, "b": 4.619, "c": 7.742, "beta": 133.83}, "sites": [["Sr", "4i", 0.0428, 0, 0.2985], ["Zn", "4i", 0.3281, 0, 0.2669], ["Ga", "4i", 0.3399, 0, 0.895]], "relaxed_in": "r²SCAN", "starting_structure": "a calculated one from the Alexandria database"}, "ground_state": {"method": "r²SCAN", "program": "our DFT code", "energy_above_hull_meV_per_atom": 7, "magnetic_order": "none"}, "notes_on_the_results": {"notes": ["Within 1.5 eV of the Fermi level the density of states, per eV and atom and averaged over about 0.1 eV, is highest (0.70) at −0.95 eV. It stays above half of that from −1.68 to +0.33 eV, which reaches beyond those 1.5 eV. Within 1.5 eV of the Fermi level it is lowest (0.19) at +0.85 eV.", "The remaining notes are on the crystal's structure and ground state.", "The crystal lies 7 meV per atom above another structure of this formula, one from OQMD in space group Imm2."]}, "run_times": {"this_property": ["Our DFT code, r²SCAN single point with density of states, 2 runs (6 atoms, 9×9×9 k-mesh, 17×17×17 k-mesh for the density of states): 61 to 74 s each on 16 vCPUs (Intel Xeon).", "Of these, the runs added for the analysis of the shells (methods run: r²SCAN) used 20 vCPU-minutes.", "Of these, the runs added for the analysis of the Fermi level (methods run: r²SCAN) used 16 vCPU-minutes.", "A calculation may also rest on runs that weren't added for it."]}}